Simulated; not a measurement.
{"step": "RhCl(CO)2* + H* → Rh(CO)2* + HCl*", "covered_by": "H*, 12 in the cell, or 11.2 a nm²", "face": "Rh(211)", "about": "Part of a network of reactions for the thermal atomic layer deposition of Rh on itself. The slab was cut from the crystal at rev-vdW-DF2's lattice (a = 3.811 Å), and is 8.4 Å thick, with its lowest 50% of atoms held. It has (111) terraces three atoms wide, between (100) steps. In rev-vdW-DF2's tests of this slab with Cl, CO and an adatom, a finer k-mesh than the energies' moved an energy of adsorption by up to 0.02 eV (1.3%), a wider cell (where the site was the same) by 0.006 eV (0.4%), and more held layers by 0.03 eV (1.7%), where the percentages are of those energies' mean size. The clean slab has no moment in rev-vdW-DF2, but r²SCAN+rVV10 has a magnetic state that is 2 meV an atom lower, which isn't used.", "method": "Plane-wave PAW DFT in our DFT code. rev-vdW-DF2 made the structures and vibrations, from starts that learned potentials proposed, and r²SCAN+rVV10, optB88-vdW and RPBE are single points on those structures. optB88-vdW is close kin to rev-vdW-DF2, so their agreement shows little. RPBE has no dispersion, so it binds large fragments too weakly, to the slab and to each other. A star marks what is adsorbed. Energies are electronic, with no zero-point energy unless they say so. PET-MAD ran with D3 dispersion. The slab is Rh72, with its lowest 36 atoms held, in a cell of 1.07 nm² by 25 Å, with a dipole correction. Its k-mesh is 2×2 shifted for structures and 3×3 for energies, which are extrapolated from a Gaussian smearing of 0.2 eV. Each energy had a search for lower electronic states. rev-vdW-DF2's also tested for a magnet, and the other methods have spin only where it found one. In a bond or a structure the slab's atoms are marked (s) and the layer's (l), and z is from the slab's highest atom under the layer alone. Atoms count as bonded within 1.22 times the sum of their covalent radii plus 0.1 Å, and hollows of different stacking aren't told apart. Wavenumbers are with the slab held still, so by the reduced mass the stretch of a bond to one of its atoms is too low, by up to about half where that atom is much the lighter. The layer is held still too, so the stretch of a heavy atom's bond to one of its light atoms can be several times too low. The layer's copies are spectators, and whatever the equation names is added to them. Every structure has that same count, which stay whole on the slab but are arranged anew, and its energy is taken against the layer alone, as its own search arranged it, which needn't be the lowest way. What is added can squeeze the spectators into the rest of a small cell, which can cost more than on a wide face at this coverage. Only a metal atom that is added, bare or in a complex, may bond to spectators, and not if one of its ligands is their like. Any other bond to one counts as another species, and so as another step. Whether such a layer would form, or last at a process's temperature, isn't tested here. Each reactant and product is at its lowest found, in a cell of its own with the whole layer. But RhCl(CO)2* was sought by landing the free molecule, so a lower form may lie behind a barrier. A path may pass through such a form, and the values still count from the given one.", "the_layer_alone_in_rev-vdW-DF2": {"copies_by_their_bonds": {"H to 2 Rh": 7, "H to 3 Rh": 5}}, "search": "The learned potential PET-MAD began 36 scans and 80 guesses with the bonds half made, tried tops in 48 further arrangements of the spectators, and refined the lowest. DFT tried 4 of its lowest paths, and a lower one may exist. Moves between sites, of the spectators too, are taken to be faster than the step.", "known_errors": ["Against 15 barriers of small molecules on Ru, Rh, Ir and NiAl, derived from measurements (three are those of functionals that match molecular beams, one of them RPBE), the mean absolute error was 0.41 eV (46% of the mean size) in rev-vdW-DF2, 0.50 (55%) in r²SCAN+rVV10, 0.35 (39%) in optB88-vdW and 0.16 (18%) in RPBE. On average rev-vdW-DF2 put the 7 from the gas 0.56 eV (77%) too low, the 5 splittings on the surface 0.29 eV (31%) too low and the 3 recombinations 0.28 eV (22%) too high. In rev-vdW-DF2, 29 differences between them of over 0.2 eV (0.87 on average) were 58% off, and 86% had the right sign. So rev-vdW-DF2 missed our pass mark (0.2 eV and 25%, with differences under 50% off and 85% right in sign). RPBE met it. Trends between faces are barely tested. No measured case had a halogen, a precursor or a large ligand, or was on Mo or a silicide.", "In all 26 whole reactions that were checked against tabulated enthalpies (of metal halides, carbonyls and RuO₄), all four methods put the way from the gaseous precursor to the film too far uphill, by a mean 1.6 to 1.9 eV a molecule (47% to 57% of the mean size). Their spread doesn't show this error, and how it's shared among the steps is unknown.", "That check is of clean faces. Among spectators only two values were checked, water's binding among O on Ru and CO's barrier to burning among O on Rh (with 0.44 of a layer, against the measured 0.5), and the mean absolute error was 0.18 eV (20% of the mean size) in rev-vdW-DF2, 0.33 (37%) in r²SCAN+rVV10, 0.18 (21%) in optB88-vdW and 0.27 (30%) in RPBE. These are too few for a pass.", "A lower arrangement may exist. A fragment that is no step's reactant has seldom had such a start.", "Of 161 random states and tops on covered faces, a search twice as long from another seed found one lower by over 0.1 eV for 29 (18%), by 1.12 eV at most, and only a higher one for 25. It found one for 1 of the 2 that had none.", "In 14 random cases with no spin in the narrower cells, VASP's r²SCAN+rVV10 gave the saddles' heights over their two ends within 0.008 eV of this program's on average (1.0% of their mean size), and 0.04 eV at worst."], "outcome": "The top is a saddle that was converged on DFT's forces, with a negative curvature along its mode. DFT relaxations from its two sides gave the structures before and after it. Those could stop at 0.05 eV/Å, so either may be a shelf and no true minimum. It's the highest point of a path of several stages, not all of which DFT followed.", "top_above_the_reactants_eV": {"covered": {"rev-vdW-DF2": 1.36, "r²SCAN+rVV10": 1.54, "optB88-vdW": 1.34, "RPBE": 0.9, "range": "0.64 eV, 50% of their mean size (0.20 eV without RPBE)"}}, "rates": {"about": "By transition-state theory, at kT/h over the highest in free energy of the top and the two sides, with no tunnelling, diffusion or count of equivalent paths. Where two fragments meet, a constant is per site, and is to be multiplied by both coverages. The adsorbate's atoms vibrate harmonically on a rigid slab, with imaginary modes and those under 50 cm⁻¹ raised to that, which understates the entropy of what is loosely bound. They leave out the layer's own vibrations and the entropy of its arrangements. The products apart have no energy here, so no rise to them is counted.", "°C": [200, 300, 400], "forward": {"rev-vdW-DF2_zero_point_change_to_the_top_eV": -0.01, "rev-vdW-DF2_prefactor_over_the_top_at_300_°C_per_s": "3.7e+14", "log10_rate_constant_per_s": {"rev-vdW-DF2": [0.1, 2.7, 4.5], "r²SCAN+rVV10": [-1.9, 1.1, 3.2], "optB88-vdW": [0.3, 2.9, 4.7], "RPBE": [5.0, 6.7, 8.0], "range": [6.9, 5.6, 4.8], "range_without_RPBE": [2.2, 1.8, 1.5]}}}, "in_rev-vdW-DF2": {"apart": {"RhCl(CO)2*": "Rh to 5 Rh; C to 2 Rh; Cl to 1 Rh", "H*": "H to 2 Rh"}, "along_the_path": {"before": {"eV_against_the_top_on_the_structures_mesh": -0.21, "parting_Rh1–Cl6_Å": 2.51, "forming_Cl6–H7_Å": 1.44, "bonded": "Rh to 5 Rh; C to 2 Rh; H to 1 Rh"}, "top": {"eV_against_the_top_on_the_structures_mesh": 0.0, "parting_Rh1–Cl6_Å": 3.77, "forming_Cl6–H7_Å": 1.31, "bonded": "Rh to 5 Rh; C to 1 Rh"}, "after": {"eV_against_the_top_on_the_structures_mesh": -0.06, "parting_Rh1–Cl6_Å": 3.72, "forming_Cl6–H7_Å": 1.35, "bonded": "Rh to 5 Rh; C to 1 Rh; Cl to 1 Rh"}}, "at_the_top": {"bonds_to_the_slab_Å": {"Rh1–Rh(s)": [2.66, 2.68, 2.68, 2.7, 2.72], "C2–Rh(s)": [2.0]}, "own_bonds_Å": {"Rh1–C2": 2.03, "C2–O3": 1.17, "Rh1–C4": 1.86, "C4–O5": 1.15, "Cl6–H7": 1.31}, "bader_charge_e": -0.1, "bader_charges_e": {"Rh1": 0.25, "C2": 0.85, "O3": -1.06, "C4": 0.99, "O5": -1.09, "Cl6": -0.29, "H7": 0.25}, "work_function_eV": {"the_layer_alone": 5.63, "with_it": 6.06}, "wavenumbers_cm-1": "135i 24 35 46 58 59 70 94 129 146 176 205 325 358 370 413 453 466 1844 2004 2531", "to_the_nearest_spectators_Å": ["Rh1–H(l) 2.94", "Rh1–H(l) 2.96", "C2–H(l) 3.06"], "structure_Å": "Rh1 0.00 0.00 0.83; C2 -1.77 -0.19 1.80; O3 -2.20 0.02 2.87; C4 1.13 -0.43 2.25; O5 1.83 -0.73 3.11; Cl6 0.38 3.03 3.04; H7 0.50 2.45 1.87; Rh(s) -1.01 0.83 -1.49; Rh(s) 1.09 -0.85 -1.51; Rh(s) 1.38 1.69 -0.72; Rh(s) -0.27 -2.54 0.01; Rh(s) -2.44 -0.84 0.04; H(l) -1.82 2.01 -0.31; H(l) 2.69 1.18 0.44; H(l) -3.59 -2.26 0.46"}}, "notes": ["On the clean face's lowest proposed path DFT found no saddle, as it only rises towards the products, so there is no top to compare."], "doubts": ["Some of these results are doubtful; see the notes after them."], "notes_on_the_results": {"doubts": ["In rev-vdW-DF2 2 of 5 starts of RhCl(CO)2* on the clean face didn't stay as they were. The lowest of those became Rh(CO)2* + Cl*, 0.30 eV below the given state, which may be short-lived.", "On PET-MAD 28 of 112 starts of RhCl(CO)2* on the clean face broke up, so it may split as it lands. Its state is only the lowest that stayed whole.", "The new bond has already formed in the minimum before this top. DFT didn't follow the way there, so the barrier may be too low."]}, "run_times": ["a search for a fragment's layers with the learned potential PET-MAD (97 atoms): 1,829 s on 16 vCPUs (AMD EPYC).", "anneals by molecular dynamics, and relaxations with a learned potential, and not DFT (84 atoms): 124 s on one shared H100.", "relaxations with a learned potential, and not DFT (84 atoms): 1 s on one shared H100.", "rev-vdW-DF2 relaxation of a slab in our DFT code, 4 runs (84 atoms): 59 to 122 s each on 16 vCPUs (AMD EPYC, Intel Xeon).", "rev-vdW-DF2 single point on a slab in our DFT code, with a search for lower electronic states, 4 runs (84 to 91 atoms): 47 to 952 s each on 16 vCPUs (AMD EPYC, Intel Xeon).", "a search for a fragment's poses with the learned potential PET-MAD (78 atoms): 1,270 s on 16 vCPUs (AMD EPYC).", "a search for a step's saddles with the learned potential PET-MAD, 2 runs (79 to 91 atoms): 1,589 to 5,055 s each on 16 vCPUs (AMD EPYC, Intel Xeon).", "a search for a fragment's poses among spectators with the learned potential PET-MAD (90 atoms): 806 s on 16 vCPUs (Intel Xeon).", "rev-vdW-DF2 search for a saddle and its ends in our DFT code, with the learned potential PET-MAD choosing the steps (91 atoms): 4,980 s on 16 vCPUs (Intel Xeon).", "r²SCAN+rVV10 single point on a slab in our DFT code, with a search for lower electronic states, 2 runs (84 to 91 atoms): 159 to 795 s each on 16 vCPUs (AMD EPYC, Intel Xeon).", "optB88-vdW single point on a slab in our DFT code, with a search for lower electronic states, 2 runs (84 to 91 atoms): 56 to 74 s each on 16 vCPUs (AMD EPYC).", "RPBE single point on a slab in our DFT code, with a search for lower electronic states, 2 runs (84 to 91 atoms): 41 to 79 s each on 16 vCPUs (AMD EPYC, Intel Xeon).", "rev-vdW-DF2 force constants of an adsorbate by finite differences in our DFT code, 2 runs (91 atoms): 358 to 588 s each on 16 vCPUs (AMD EPYC, Intel Xeon)."]}